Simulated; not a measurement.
{"formula": "Na4NpO4", "space_group": "C2/m", "property": "band gap", "method": {"name": "HSE06, without phonons or spin–orbit coupling", "program": "dft", "known_error": "We have no test on such magnets, and in our tests on four magnetic dioxides of actinides HSE06 missed the measured gap by 0.3 eV on average."}, "notes": ["Whether the gap is direct is judged in the zone of the magnetic cell, which is twice as large as the crystal's primitive cell and folds its bands.", "HSE06 with spin–orbit coupling isn't set up here for magnets.", "Spin–orbit coupling, which is left out, splits a partly filled f shell, and may change this gap markedly.", "The remaining notes are on the crystal's structure and ground state.", "A partly filled 5f shell has several states in r²SCAN, and a calculation can end in one that is up to 0.1 eV per atom above the lowest, with another gap and another ranking of the magnetic orders.", "The ground state's moments on neptunium are the spins alone, without the orbital moments that spin–orbit coupling brings. The real moments on neptunium, and their order, may be quite different, or they may vanish.", "r²SCAN puts the filled 5f levels of neptunium too high and the empty ones too low, so the real gap may be much wider than r²SCAN's, as it was by 1.5 to 2 eV in our tests of three dioxides.", "The ground state's two gaps alone don't show whether spin–orbit coupling has inverted the bands.", "r²SCAN can choose the wrong magnetic order, or give one to a crystal that really has none."], "structure": {"cell": {"a": 11.389, "b": 3.492, "c": 8.172, "beta": 122.05}, "sites": [["Na", "4i", 0.204, 0, 0.8186], ["Na", "4i", 0.3654, 0, 0.6005], ["Np", "2a", 0, 0, 0], ["O", "4i", 0.1985, 0, 0.2769], ["O", "4i", 0.4243, 0, 0.109]], "relaxed_in": "r²SCAN", "starting_structure": "a calculated one from the Alexandria database"}, "values": {"band_gap_eV": 1.99, "gap_type": "direct", "least_direct_gap_eV": 1.99, "band_gap_with_spin_orbit_eV": null}, "ground_state": {"method": "r²SCAN", "program": "dft", "energy_above_hull_meV_per_atom": 41, "band_gap_eV": 0.47, "band_gap_with_spin_orbit_eV": 0.24, "magnetic_order": "antiferromagnetic"}, "run_times": {"this_property": ["HSE06 single point with band energies, 2 runs (18 atoms, 36 k-points, bands at 6 k-points, spin-polarised): 11 to 15 min each on 16 vCPUs (Intel Xeon).", "PBEsol+U single point, 2 runs (18 atoms, 12 k-points, spin-polarised): 11 s to 4.2 min each on 4 vCPUs (Intel Xeon).", "PBEsol+U search for the lowest filling of the orbitals (18 atoms, 12 k-points, spin-polarised, light settings): 4.7 min on 4 vCPUs (Intel Xeon).", "Together these used 7.5 vCPU-hours."]}}